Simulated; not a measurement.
{"formula": "Mg3Ga2Cr12Se24", "space_group": "I-4m2", "property": "electric field gradients and quadrupole couplings", "method": {"name": "r²SCAN", "program": "dft", "known_error": "In our tests on 74 crystals, none a known magnet or with a U, 83 quadrupole couplings lay typically 10% from the measured ones, but small ones can be far off, and in four salts with nearly degenerate d orbitals Fe's Mössbauer splittings were mostly 1.6 to 3 times too large."}, "notes": ["The gradients are for atoms at rest. Vzz is the tensor's principal value of largest size. A coupling is the size of eQVzz/h, for the isotope's tabulated quadrupole moment Q (Stone, IAEA, INDC(NDS)-0833, 2021). A site's number counts its element's sites in the structure's order.", "The gradients are those of the magnetic state, whose order, uneven filling of the orbitals or slight distortion can give a site a gradient or an asymmetry that the structure's symmetry forbids. Where it makes a site's atoms differ, the largest is given. An NQR line leaves out the hyperfine field of that order, which would split it.", "The remaining notes are on the crystal's structure and ground state.", "r²SCAN can choose the wrong magnetic order, or give one to a crystal that really has none."], "caution": "Some of these results are doubtful; see the notes after them.", "structure": {"cell": {"a": 7.51, "c": 31.829}, "sites": [["Mg", "2a", 0, 0, 0], ["Mg", "4f", 0, 0.5, 0.084], ["Ga", "4e", 0, 0, 0.3301], ["Cr", "8i", 0.2353, 0, 0.7919], ["Cr", "8i", 0.248, 0, 0.1287], ["Cr", "8i", 0.2483, 0, 0.4574], ["Se", "8i", 0.2239, 0, 0.8703], ["Se", "8i", 0.2278, 0, 0.5372], ["Se", "8i", 0.2325, 0, 0.2068], ["Se", "8i", 0.265, 0, 0.376], ["Se", "8i", 0.2704, 0, 0.7115], ["Se", "8i", 0.2747, 0, 0.0476]], "relaxed_in": "r²SCAN", "starting_structure": "a guess, made by putting other elements into another crystal's structure, and relaxing or resizing it with learned potentials"}, "values": {"sites": {"Mg1": {"Vzz_1e21_V_per_m2": -0.168, "asymmetry": 0.0, "isotope": "25Mg", "quadrupole_coupling_size_MHz": 0.809, "highest_NQR_line_MHz": 0.243}, "Mg2": {"Vzz_1e21_V_per_m2": -0.074, "asymmetry": 0.87, "isotope": "25Mg", "quadrupole_coupling_size_MHz": 0.355, "highest_NQR_line_MHz": 0.096}, "Ga": {"Vzz_1e21_V_per_m2": -2.25, "asymmetry": 0.6, "Vzz_axis": "at right angles to c", "isotope": "69Ga", "quadrupole_coupling_size_MHz": 9.3, "highest_NQR_line_MHz": 4.92}, "Cr1": {"Vzz_1e21_V_per_m2": -1.1, "asymmetry": 0.53, "isotope": "53Cr", "quadrupole_coupling_size_MHz": 3.99, "highest_NQR_line_MHz": 2.09}, "Cr2": {"Vzz_1e21_V_per_m2": -2.46, "asymmetry": 0.32, "isotope": "53Cr", "quadrupole_coupling_size_MHz": 8.91, "highest_NQR_line_MHz": 4.53}, "Cr3": {"Vzz_1e21_V_per_m2": 1.66, "asymmetry": 0.65, "isotope": "53Cr", "quadrupole_coupling_size_MHz": 6.02, "highest_NQR_line_MHz": 3.22}, "Se1": {"Vzz_1e21_V_per_m2": -2.14, "asymmetry": 0.42}, "Se2": {"Vzz_1e21_V_per_m2": 1.7, "asymmetry": 0.58}, "Se3": {"Vzz_1e21_V_per_m2": -3.94, "asymmetry": 0.28}, "Se4": {"Vzz_1e21_V_per_m2": 17.0, "asymmetry": 0.13}, "Se5": {"Vzz_1e21_V_per_m2": 20.3, "asymmetry": 0.06}, "Se6": {"Vzz_1e21_V_per_m2": -1.79, "asymmetry": 0.64}}}, "ground_state": {"method": "r²SCAN", "program": "dft", "energy_above_hull_meV_per_atom": 2, "magnetic_order": "ferromagnetic"}, "notes_on_the_results": {"notes": ["By Löwdin's projections, Ga's p orbital along the axis of Vzz holds 0.58 electrons, and the two across it 0.54 each on average. These counts move charge from anions to cations, so they compare only between sites with like neighbours, and to about 0.03 electron. In our tests an imbalance of under 0.2 electron followed the gradient poorly.", "Where the asymmetry is near 1, Vzz's sign and axis say little.", "The remaining notes are on the crystal's structure and ground state.", "The gap depends on the magnetic order: on the k-points of the final runs in r²SCAN, an order with opposed spins at +1.6 meV per Cr has a gap about 0.3 eV wider than the given order's.", "Without a U, the gap in r²SCAN of a compound with moments on an open d shell can be several times too narrow."]}, "run_times": {"this_property": ["r²SCAN single point with electric field gradients (41 atoms, 72 k-points, spin-polarised): 2.8 min on 16 vCPUs (AMD EPYC).", "r²SCAN single point (41 atoms, 72 k-points, spin-polarised): 4.6 min on 16 vCPUs (Intel Xeon).", "Together these used 2.0 vCPU-hours."]}}